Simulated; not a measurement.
{"formula": "NaCuScCl5", "space_group": "C2/c", "property": "effective masses", "method": {"name": "r²SCAN without spin–orbit coupling or phonons, as the bare bands' conductivity masses, averaged over each edge's carriers at 300 K", "program": "The DFT code and BoltzTraP2 26.3.1"}, "notes": ["A carrier's mass is the harmonic mean over directions.", "The distance to the next band is the least at one k-point, among the states within 0.1 eV of the edge.", "The remaining notes are on the crystal's structure and ground state.", "r²SCAN binds monovalent Cu in halides too weakly against divalent Cu and the metal, by 0.3 to 0.5 eV for each Cu atom in our tests against measurement. So it makes the real CuCl, CuBr and CuI unstable, and halides with less Cu too stable.", "r²SCAN puts Cu's and Ag's filled d levels too high, so such a compound's gap is typically 1 to 2 eV too narrow, and can close."], "caution": "Some of these results are doubtful; see the notes after them.", "structure": {"cell": {"a": 8.002, "b": 11.24, "c": 9.289, "beta": 112.68}, "sites": [["Na", "4e", 0, 0.3681, 0.25], ["Cu", "4e", 0, 0.6926, 0.25], ["Sc", "4a", 0, 0, 0], ["Cl", "4e", 0, 0.0909, 0.25], ["Cl", "8f", 0.1362, 0.1899, 0.627], ["Cl", "8f", 0.1855, 0.4307, 0.9443]], "relaxed_in": "r²SCAN", "starting_structure": "a calculated one from the Alexandria database"}, "values": {"electron_mass_mₑ": 1.8, "electron_masses_by_direction_mₑ": {"at 4° from c": 1.1, "at 4° from the normal to the bc plane": 2.5, "along b": 3.5}, "electron_density_of_states_mass_mₑ": 1.8, "effective_density_of_conduction_states_at_300_K_per_cm3": 6e+19, "conduction_bottom_at": "Γ", "distance_to_the_next_conduction_band_eV": 0.15, "hole_mass_mₑ": 7.0, "hole_masses_by_direction_mₑ": {"along b": 4.9, "at 4° from the normal to the bc plane": 5.9, "at 4° from c": 18}, "hole_density_of_states_mass_mₑ": 6.3, "effective_density_of_valence_states_at_300_K_per_cm3": 4e+20, "valence_top_at": "Γ", "distance_to_the_next_valence_band_eV": 0.0}, "ground_state": {"method": "r²SCAN", "program": "dft", "energy_above_hull_meV_per_atom": 35, "magnetic_order": "none"}, "notes_on_the_results": {"notes": ["The gap of these bands, 1.69 eV, is well under HSE06's with spin–orbit coupling, 3.14, so their edges may be other states than the real ones, or have other shapes."], "on_the_method": {"known_error": "We have no test on bands as narrow as its holes', whose masses depend strongly on the functional, and whose real carriers often hop as small polarons."}}, "run_times": {"this_property": ["r²SCAN single point with band energies, 5 runs (16 atoms, 24 k-points): from 10 s (bands at 48 k-points) to 51 s (bands at 279 k-points) on 16 vCPUs (Intel Xeon), summing to 2.6 min.", "BoltzTraP2, band interpolation and Boltzmann transport (16 atoms, 12 bands, 400 irreducible k-points): 9 s on 4 vCPUs (AMD EPYC).", "Together these used 42 vCPU-minutes."]}}